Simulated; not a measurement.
{"formula": "CaCu4Au8", "space_group": "I4/mmm", "property": "plasma frequency and Fermi velocity", "method": {"name": "r²SCAN", "program": "The DFT code and BoltzTraP2 26.3.1", "known_error": "In our tests on 28 metals, its plasma frequencies missed the measured ones by 13% in the median and were mostly too high, most of all in the magnets Fe and FeSn, at 1.7 and 2.6 times the measured."}, "notes": ["BoltzTraP2 interpolated the bands from 4284 irreducible k-points. The sums over the Fermi surface are at 300 K, without spin–orbit coupling. The plasma frequency is Drude's, unscreened. All electrons are taken to have one mean free path λ, which isn't calculated. Correlations that make electrons heavier are left out."], "structure": {"cell": {"a": 9.066, "c": 5.281}, "sites": [["Ca", "2a", 0, 0, 0], ["Cu", "8f", 0.25, 0.25, 0.25], ["Au", "8i", 0.3369, 0, 0], ["Au", "8j", 0.279, 0.5, 0]], "relaxed_in": "r²SCAN", "starting_structure": "a calculated one from the Open Quantum Materials Database"}, "values": {"plasma_frequency_eV": 5.43, "rms_fermi_velocity_1e5_m_per_s": 8.37, "resistivity_times_mean_free_path_1e-16_ohm_m2": 15.0, "lowest_plasma_frequency_eV": 4.8, "highest_plasma_frequency_eV": 5.72, "resistivity_times_mean_free_path_along_best_axis_1e-16_ohm_m2": 13.9, "resistivity_times_mean_free_path_along_worst_axis_1e-16_ohm_m2": 17.8}, "ground_state": {"method": "r²SCAN", "program": "dft", "energy_above_hull_meV_per_atom": 0, "magnetic_order": "none"}, "notes_on_the_results": {"notes": ["The plasma frequency is 5.72 eV in the ab plane and 4.80 along c, with a root mean square of 5.43. On their own k-mesh, these sums have 0.27 states per eV and atom at the Fermi level.", "The resistivity times λ is 13.9 × 10⁻¹⁶ Ω m² in the ab plane and 17.8 along c, with a harmonic mean of 15.0."]}, "run_times": {"this_property": ["r²SCAN single point with band energies (13 atoms, 256 k-points, bands at 46 k-points): 45 s on 4 vCPUs (Intel Xeon).", "r²SCAN single point with band energies, 17 runs (13 atoms, 256 k-points): from 9 s (bands at 120 k-points) to 83 s (bands at 320 k-points) on 16 vCPUs, summing to 7.8 min.", "BoltzTraP2, band interpolation and Boltzmann transport, 5 runs (13 atoms): from 8 s (5 bands, 46 irreducible k-points) to 22 s (6 bands, 1,570 irreducible k-points) on 4 vCPUs (AMD EPYC), summing to 61 s.", "BoltzTraP2, band interpolation and Boltzmann transport (13 atoms, 6 bands, 4,284 irreducible k-points): 81 s on 32 vCPUs (AMD EPYC).", "Together these used 2.9 vCPU-hours."]}}